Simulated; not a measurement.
{"formula": "Nb4Pt5Sn5", "space_group": "I-4", "property": "spin–orbit splittings at the band edges", "method": {"name": "r²SCAN with spin–orbit coupling", "program": "dft", "known_error": "In our tests on 11 semiconductors with no atom heavier than tellurium, r²SCAN's split-off energies were typically 5% under the measured ones (in Carrier and Wei, arXiv:cond-mat/0403409), while its gaps are usually too narrow, and its spin splittings have had only one test against measurement (Sakano et al., arXiv:1205.3005)."}, "notes": ["The bands, and so the gap, were made self-consistent with spin–orbit coupling, with no atom moved.", "Coordinates of k are in the reciprocal axes of the conventional cell.", "The remaining notes are on the crystal's structure and ground state.", "In an intermetallic compound, boride, carbide or silicide of a transition metal, the gap in r²SCAN can be too wide as well as too narrow."], "structure": {"cell": {"a": 9.83, "c": 6.246}, "sites": [["Nb", "8g", 0.0985, 0.199, 0.2532], ["Pt", "2a", 0, 0, 0], ["Pt", "8g", 0.108, 0.7147, 0.4749], ["Sn", "2c", 0, 0.5, 0.25], ["Sn", "8g", 0.0873, 0.2204, 0.7589]], "relaxed_in": "r²SCAN", "starting_structure": "a calculated one from the Open Quantum Materials Database"}, "values": {"r²SCAN_gap_without_the_coupling_eV": 0.95, "r²SCAN_gap_with_the_coupling_eV": 0.94, "valence_top_at": "near k = (0.05, 0.42, 0.52)", "conduction_bottom_at": "near k = (0.5, 0.46, 0)", "valence_spin_splitting_meV": 14, "valence_spin_splitting_coefficient_α_eV_Å": 0.12, "conduction_spin_splitting_meV": 6, "conduction_spin_splitting_coefficient_α_eV_Å": 0.11}, "ground_state": {"method": "r²SCAN", "program": "dft", "energy_above_hull_meV_per_atom": 0, "magnetic_order": "none"}, "notes_on_the_results": {"notes": ["Without the coupling, neither edge is a threefold level that lies clear of the other bands, so no split-off energy is given.", "Spins at the valence edge: the band's two branches lie 14 meV apart. The edge lies 0.066 Å⁻¹ from the zone-boundary point k = (0.5, 0, 0.5), where time reversal makes them meet, and 3.8 meV higher than the band there. Near that point they part by 2αk, with a linear coefficient α of 0.12 eV Å roughly along [3 2 0], 0.07 roughly along [2 −3 0], and under 0.05 at right angles to both. The spins point towards the point or away from it, in a radial pattern, one way where k lies roughly along [1 −3 −2] and the other way where it lies across that. Their component along any one axis makes up at most 68% of their squared length, with each direction of k weighted by its splitting squared. The points that are equivalent to it, or nearly, have other axes, and over them all the share is 36%. Rashba's pattern makes up 10% of the spins' squared length, with the same weights.", "Spins at the conduction edge: the band's two branches lie 5.8 meV apart. The edge lies 0.027 Å⁻¹ from the zone-boundary point k = (0.5, 0.5, 0), where time reversal makes them meet, and 1.7 meV lower than the band there. Near that point they part by 2αk, with a linear coefficient α of 0.11 eV Å roughly along [0 1 0] and next to nothing across it. The spins keep mostly to one axis, along [3 −1 0]. Their component along it makes up 97% of their squared length, with each direction of k weighted by its splitting squared. The points that are equivalent to it, or nearly, have other axes, and over them all the share is 49%. Rashba's pattern makes up 34% of the spins' squared length, with the same weights."]}, "run_times": {"this_property": ["r²SCAN+SOC single point with band energies (14 atoms, 45 k-points, with a search for the band edges over many further k-points): 50 s on 16 vCPUs (AMD EPYC)."]}}